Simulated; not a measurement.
{"formula": "Cs2HgF", "space_group": "C2/m", "property": "optical response and colour of a metal", "method": {"name": "r²SCAN+rVV10", "program": "dft", "known_error": "In our tests on 21 metals, its reflectance near 633 nm missed the measured one by 4 percentage points in the median, but by 19 to 28 in copper, TiN and AuAl₂, and in an earlier test by 38 in VN."}, "notes": ["The spectrum is that of independent particles, without local fields or spin–orbit coupling. The free electrons' damping isn't calculated, but taken as 0.1 eV. The transitions between bands are smeared by 0.1 eV, and their lifetimes, which would smooth peaks and dips, are left out.", "A reflectance is a flat surface's at normal incidence, and the colour is that of its mirror reflection in daylight. They and ε are means over polarisations. The film is free-standing and has that mean ε, and the sunlight is AM1.5G. The sphere is far smaller than the wavelength, and a value for a range is a mean over photon energy. The dip is the lowest clear local minimum from 390 to 750 nm, and its place is only rough.", "The lowest plasmon is taken as the first energy at which ε₁ rises through zero with an ε₂ under 2, or under 5 if that zero is sharp. The strongest peak of energy loss can lie far higher."], "structure": {"cell": {"a": 21.948, "b": 5.932, "c": 4.724, "beta": 95.59}, "sites": [["Cs", "4i", 0.0879, 0, 0.3003], ["Cs", "4i", 0.2889, 0, 0.7827], ["Hg", "4i", 0.4598, 0, 0.2321], ["F", "4i", 0.2149, 0, 0.2486]], "relaxed_in": "r²SCAN+rVV10", "starting_structure": "a calculated one from the Alexandria database"}, "values": {"unscreened_plasma_energy_of_free_electrons_eV": 2.35, "least_unscreened_plasma_energy_over_polarisations_eV": 0.44, "polarisation_of_plasmon_and_onset": "in the direction in which the crystal conducts best", "lowest_plasmon_eV": 2.2, "interband_onset_eV": null, "width_of_clear_window_above_plasmon_eV": 0.39, "reflectance_percent": {"450 nm": 11, "550 nm": 10, "633 nm": 26, "650 nm": 28}, "permittivity_at_633_nm": {"ε1": 1.4, "ε2": 2.1}, "dip_in_reflectance": {"wavelength_nm": 430, "reflectance_percent": 7}, "interband_ε2": {"0.5 eV": 2.9, "0.75 eV": 3.7, "1 eV": 2.7, "1.25 eV": 3.2, "1.5 eV": 3.1, "2 eV": 2.0, "3 eV": 0.95, "5 eV": 1.5}, "colour_CIELAB": {"L*": 44, "a*": 22, "b*": 10, "C*": 24}, "sunlight_absorbed_by_an_opaque_piece_percent": 69, "daylight_through_a_10_nm_film_percent": 83, "width_of_hyperbolic_range_eV": 1.03, "absorption_of_a_small_sphere_in_water_um2_per_um3": {"400 to 700 nm": 12, "700 to 1350 nm": 22}, "mean_interband_ε2_from_800_to_2500_nm": 3.3}, "ground_state": {"method": "r²SCAN+rVV10", "program": "dft", "energy_above_hull_meV_per_atom": 52, "magnetic_order": "none"}, "notes_on_the_results": {"notes": ["The free electrons' plasma energy is 2.35 eV (3.4 along c, 2.3 along b and 0.4 perpendicular to the bc plane). The plasmon is given for light polarised in the direction in which the crystal conducts best. With the transitions between bands, the lowest plasmon lies at 2.20 eV, where that polarisation's ε₁ rises through zero and ε₂, with the free electrons' part, is 0.62.", "Up to 8 eV, the mean ε₂ of the transitions between bands has local peaks of 4.2 at 1.4 eV, 2.2 at 2.6 eV and 4.8 at 3.8 eV. For light polarised in the direction in which the crystal conducts best, the ε₂ of the transitions between bands is already over 1 at 0.3 eV, the lowest energy that is looked at, so no onset is given. But it falls under 1 higher up. Counting only energies below 5 eV, it stays there longest from 1.83 eV, and that stretch ends at 2.59 eV. It stays under 1 from the plasmon up to 2.59 eV, which is a clear window of 0.39 eV.", "At 633 nm, by axis, ε is −1.1 + 0.92i perpendicular to the ab plane, 0.89 + 1.2i along b and 4.5 + 4.1i along a. Depending on the polarisation, the reflectance runs from 7 to 51%, a contrast of 44 points.", "Between 0.5 and 5 eV, a small sphere of it in water absorbs with its most prominent peak at 4.29 eV, where its cross-section for each volume is 65 μm² per μm³ and ε is −2.3 + 2.9i for the polarisation that absorbs most. The sphere's plasmon needs ε₁ near −3.5 and a small ε₂.", "From 0.3 eV, the lowest energy that is looked at, to 1.33 eV the crystal is hyperbolic: ε₁ is negative for one polarisation and positive for another, and in both larger in size than ε₂. The loss matters least at 0.44 eV, where ε is −62 + 19i along c and 6.0 + 1.6i perpendicular to the bc plane. Its upper end is set by the positive ε₁, and just beyond it ε is 7.5 + 7.5i perpendicular to the bc plane. The next widest such range is from 1.65 to 2.01 eV."]}, "run_times": {"this_property": ["r²SCAN+rVV10 single point with independent-particle optics (8 atoms, 200 k-points, 100-point k-mesh for the optics, 127 bands, k·p interpolation between the k-points): 17 s on 16 vCPUs (AMD EPYC)."]}}